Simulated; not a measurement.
{"formula": "ScRuMn", "space_group": "P6_3/mmc", "property": "random alloy", "of": {"alloy": "Sc(Ru1-xMnx)2", "x": 0.5}, "method": {"name": "r²SCAN on a special quasirandom cell of 48 atoms, at 0 K and without the entropy of mixing", "program": "The DFT code, and icet 4.0 for the arrangement", "known_error": "We have no test on such alloys, and in our tests on eight alloys of two metals, the mixing energy missed the measured or fitted one by 17 meV per atom on average, and by 48 in Cu–Au."}, "notes": ["In our tests on metals, r²SCAN made strong magnets' moments 14% too large on average, and gave moments to many that have no magnetic order, which can also shift a mixing energy.", "Ru is spread evenly over 2 kinds of site, though real atoms may prefer one."], "caution": "Some of these results are doubtful; see the notes after them.", "structure": {"cell": {"a": 5.154, "c": 8.466}, "sites": [["Sc", "4f", "1/3", "2/3", 0.0647], [{"Ru": 0.5, "Mn": 0.5}, "2a", 0, 0, 0], [{"Ru": 0.5, "Mn": 0.5}, "6h", 0.8297, 0.6594, 0.25]], "relaxed_in": "r²SCAN", "starting_structure": "one between the relaxed ScRu2 and ScMn2, both begun in the structure of ScRu2, which is a calculated one from the Materials Project"}, "values": {"mixing_energy_meV_per_atom": -72.5, "interaction_parameter_eV_per_shared_site": -0.435, "formation_energy_eV_per_atom": -0.34, "net_spin_moment_μB_per_atom": null, "mean_sizes_of_spin_moments_in_atomic_spheres_μB": {"Sc": 0.06, "Ru": 0.08, "Mn": 3.29}, "density_g_per_cm3": 6.85, "volume_Å3_per_atom": 16.23, "volume_above_vegards_law_percent": -1.2}, "ground_state": {"method": "r²SCAN", "program": "dft", "energy_above_hull_meV_per_atom": 50}, "notes_on_the_results": {"notes": ["Those differ slightly, which adds to the error of any difference between the runs, and can by itself fail a check.", "Among measured and predicted phases the hull is of Sc6MnRu5 (Immm), Mn3Ru (P4/mmm) and Mn, and lies 122 meV per atom below the end members in this structure, from which the mixing energy is taken.", "The mixing energy takes the end members on the cell's own k-points, and would be −72.6 meV per atom with them on their usual meshes. In our tests on small cells of metals, the k-points left errors of up to 4 meV per atom in the mixing energy.", "The cell's spins were started in the ferrimagnetic order that was found for ScMn2. No other start was tried, so a lower state may exist, and a real alloy's spins may be disordered. The mixing energy is taken from each end member's own lowest state, which for ScRu2 has no moments.", "The cell's net moment of 0.02 μB per atom doesn't count as a value, since it depends on how this one arrangement shares the atoms between the two directions of spin.", "The structure is the supercell's average, in ScRu2's symmetry, and the atoms lie up to 0.16 Å from its sites. A learned potential took the relaxation's first steps, and DFT finished it.", "The formation energy is relative to hcp Sc (ferromagnetic in r²SCAN, unlike the real metal; the moments lower that metal by about 40 meV per Sc atom), hcp Ru and antiferromagnetic δ-Mn (lower in r²SCAN than its usual form)."]}, "run_times": {"this_property": ["r²SCAN single point, 15 runs (12 atoms): from 9 s (196 k-points, light settings) to 67 s (196 k-points, spin-polarised, light settings) on 4 vCPUs (AMD EPYC), summing to 6.7 min.", "r²SCAN single point, 4 runs (spin-polarised, light settings): from 19 s (12 atoms, 196 k-points) to 24 s (24 atoms, 96 k-points) on 16 vCPUs (AMD EPYC), summing to 89 s.", "r²SCAN relaxation, 3 runs (12 atoms): from 11 s (600 k-points, 4 steps) to 16 s (320 k-points, spin-polarised, 6 steps) on 16 vCPUs (AMD EPYC), summing to 42 s.", "r²SCAN single point with band energies (12 atoms, 320 k-points, bands at 125 k-points): 8 s on 16 vCPUs (AMD EPYC).", "The learned potential PET-OMat, first guess at the structure, which DFT may not use (12 atoms): 11 s on 4 vCPUs (AMD EPYC).", "r²SCAN single point (12 atoms, 75 k-points, spin-polarised): 3.2 min on 4 vCPUs (AMD EPYC).", "r²SCAN relaxation, 9 runs (spin-polarised): from 15 s (12 atoms, 245 k-points, 5 steps) to 7.0 min (48 atoms, 4×4×4 k-mesh, 6 steps) on 16 vCPUs (AMD EPYC), summing to 12 min.", "r²SCAN single point, 8 runs (12 atoms): from 18 s to 32 s (both of those: 245 k-points, spin-polarised, light settings) on 4 vCPUs (AMD EPYC), summing to 3.2 min.", "r²SCAN single point, 25 runs (spin-polarised): from 8 s (12 atoms, 486 k-points) to 7.4 min (48 atoms, 5×5×5 k-mesh) on 16 vCPUs (AMD EPYC), summing to 15 min.", "r²SCAN single point with band energies (12 atoms, 500 k-points, bands at 193 k-points, spin-polarised): 46 s on 16 vCPUs (AMD EPYC).", "The learned potential PET-OMat, relaxations of the shaken end members, with the choice of their supercell (48 atoms): 25 s on 4 vCPUs (AMD EPYC).", "icet and the learned potential PET-OMat, search for a special quasirandom structure, and its relaxation to start DFT from (48 atoms): 35 s on 4 vCPUs (AMD EPYC).", "Together these used 8.8 vCPU-hours.", "Its runs, timed or not, include those on its pure end members."]}}